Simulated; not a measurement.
{"formula": "BaCuFeF7", "space_group": "Cc", "property": "infrared spectrum", "method": {"name": "r²SCAN+U (U = 2.5 eV on Fe), from the harmonic vibrations at Γ and the Born charges, with those charges from Berry phases, and with the electronic permittivity in HSE06", "program": "dft", "known_error": "In our tests of r²SCAN on 200 measured infrared and Raman lines of 41 crystals, half of the frequencies were within 1.6% and nine in ten within 7%, soft ones worst, but no intensity was compared with a measurement; none of those tests was on a magnet."}, "notes": ["In our tests HSE06's electronic permittivity was 5% below the measured one in MnO, and 7 to 25% below PBEsol+U's in four oxides.", "By symmetry, the optical modes are 28A′ + 29A″, seen in both Raman and infrared spectra.", "Only a few kinds of bond are examined in naming a mode's motion, so it may also stretch others.", "The lines are at their harmonic, transverse frequencies. Stability away from Γ wasn't calculated. Intensities are areas, averaged over directions and for a mole of the formula as it's written. A relative one has the largest as 100. Brackets give the direction of the field that is absorbed. Only the main shares of the kinetic energy are given.", "The remaining notes are on the crystal's structure and ground state.", "A real form can lie above another if it is made at high pressure or temperature. DFT can also misrank two forms, as r²SCAN puts rutile above anatase, and hcp Co above bcc.", "r²SCAN+U can choose the wrong magnetic order, or give one to a crystal that really has none."], "caution": "The crystal's structure or ground state is in some doubt; see the notes after the results.", "structure": {"cell": {"a": 10.723, "b": 10.044, "c": 5.602, "beta": 119.07}, "sites": [["Ba", "4a", 0, 0.1831, 0], ["Cu", "4a", 0.1891, 0.4039, 0.6271], ["Fe", "4a", 0.3137, 0.1106, 0.8532], ["F", "4a", 0.0093, 0.3182, 0.5206], ["F", "4a", 0.1269, 0.4239, 0.2353], ["F", "4a", 0.1301, 0.046, 0.7508], ["F", "4a", 0.2638, 0.2764, 0.971], ["F", "4a", 0.266, 0.1976, 0.5172], ["F", "4a", 0.3718, 0.4586, 0.7259], ["F", "4a", 0.3728, 0.0463, 0.2291]], "relaxed_in": "r²SCAN+U (U = 2.5 eV on Fe)", "starting_structure": "a calculated one from the Open Quantum Materials Database"}, "values": {"infrared_active_lines": 57, "strongest_line_cm-1": 498, "its_intensity_km_per_mol": 547, "total_intensity_km_per_mol": 2769, "highest_polar_longitudinal_frequency_cm-1": 605, "lines": [{"frequency_cm-1": 67, "symmetry": "A″ (∥ b)", "relative_intensity": 0, "raman_active": true, "kinetic_energy": "Ba 75%"}, {"frequency_cm-1": 76, "symmetry": "A″ (∥ b)", "relative_intensity": 2, "raman_active": true, "kinetic_energy": "Ba 77%"}, {"frequency_cm-1": 81, "symmetry": "A′ (⊥ b)", "relative_intensity": 13, "raman_active": true, "kinetic_energy": "Ba 45%, F 39%"}, {"frequency_cm-1": 88, "symmetry": "A′ (⊥ b)", "relative_intensity": 14, "raman_active": true, "kinetic_energy": "Ba 46%, F 37%, Cu 17%"}, {"frequency_cm-1": 92, "symmetry": "A″ (∥ b)", "relative_intensity": 4, "raman_active": true, "kinetic_energy": "Ba 50%, F 25%, Cu 19%"}, {"frequency_cm-1": 92, "symmetry": "A′ (⊥ b)", "relative_intensity": 0, "raman_active": true, "kinetic_energy": "Ba 52%, F 27%"}, {"frequency_cm-1": 99, "symmetry": "A″ (∥ b)", "relative_intensity": 7, "raman_active": true, "kinetic_energy": "F 51%, Cu 32%, Ba 15%"}, {"frequency_cm-1": 103, "symmetry": "A′ (⊥ b)", "relative_intensity": 2, "raman_active": true, "kinetic_energy": "Ba 43%, F 33%"}, {"frequency_cm-1": 110, "symmetry": "A″ (∥ b)", "relative_intensity": 0, "raman_active": true, "kinetic_energy": "F 74%, Ba 16%"}, {"frequency_cm-1": 115, "symmetry": "A′ (⊥ b)", "relative_intensity": 11, "raman_active": true, "kinetic_energy": "F 42%, Cu 33%, Ba 18%"}, {"frequency_cm-1": 118, "symmetry": "A′ (⊥ b)", "relative_intensity": 0, "raman_active": true, "kinetic_energy": "F 86%"}, {"frequency_cm-1": 125, "symmetry": "A′ (⊥ b)", "relative_intensity": 0, "raman_active": true, "kinetic_energy": "F 74%"}, {"frequency_cm-1": 139, "symmetry": "A″ (∥ b)", "relative_intensity": 5, "raman_active": true, "kinetic_energy": "F 84%"}, {"frequency_cm-1": 146, "symmetry": "A′ (⊥ b)", "relative_intensity": 0, "raman_active": true, "kinetic_energy": "F 64%, Cu 21%"}, {"frequency_cm-1": 146, "symmetry": "A″ (∥ b)", "relative_intensity": 10, "raman_active": true, "kinetic_energy": "F 63%, Cu 15%"}, {"frequency_cm-1": 154, "symmetry": "A″ (∥ b)", "relative_intensity": 0, "raman_active": true, "kinetic_energy": "F 54%, Cu 27%, Fe 16%"}, {"frequency_cm-1": 164, "symmetry": "A″ (∥ b)", "relative_intensity": 0, "raman_active": true, "kinetic_energy": "F 70%"}, {"frequency_cm-1": 167, "symmetry": "A′ (⊥ b)", "relative_intensity": 4, "raman_active": true, "kinetic_energy": "F 86%"}, {"frequency_cm-1": 172, "symmetry": "A″ (∥ b)", "relative_intensity": 15, "raman_active": true, "kinetic_energy": "F 65%, Fe 23%"}, {"frequency_cm-1": 177, "symmetry": "A″ (∥ b)", "relative_intensity": 5, "raman_active": true, "kinetic_energy": "F 75%, Cu 17%"}, {"frequency_cm-1": 181, "symmetry": "A′ (⊥ b)", "relative_intensity": 4, "raman_active": true, "kinetic_energy": "F 73%"}, {"frequency_cm-1": 182, "symmetry": "A″ (∥ b)", "relative_intensity": 0, "raman_active": true, "kinetic_energy": "F 71%, Cu 16%"}, {"frequency_cm-1": 193, "symmetry": "A′ (⊥ b)", "relative_intensity": 5, "raman_active": true, "kinetic_energy": "F 84%"}, {"frequency_cm-1": 199, "symmetry": "A′ (⊥ b)", "relative_intensity": 3, "raman_active": true, "kinetic_energy": "F 80%"}, {"frequency_cm-1": 200, "symmetry": "A″ (∥ b)", "relative_intensity": 6, "raman_active": true, "kinetic_energy": "F 77%, Fe 17%"}, {"frequency_cm-1": 214, "symmetry": "A′ (⊥ b)", "relative_intensity": 0, "raman_active": true, "kinetic_energy": "F 79%, Fe 16%"}, {"frequency_cm-1": 218, "symmetry": "A″ (∥ b)", "relative_intensity": 0, "raman_active": true, "kinetic_energy": "F 83%"}, {"frequency_cm-1": 225, "symmetry": "A′ (⊥ b)", "relative_intensity": 2, "raman_active": true, "kinetic_energy": "F 77%, Cu 17%"}, {"frequency_cm-1": 238, "symmetry": "A′ (⊥ b)", "relative_intensity": 2, "raman_active": true, "kinetic_energy": "F 74%"}, {"frequency_cm-1": 242, "symmetry": "A″ (∥ b)", "relative_intensity": 23, "raman_active": true, "kinetic_energy": "F 86%"}, {"frequency_cm-1": 243, "symmetry": "A′ (⊥ b)", "relative_intensity": 6, "raman_active": true, "kinetic_energy": "F 91%"}, {"frequency_cm-1": 260, "symmetry": "A″ (∥ b)", "relative_intensity": 5, "raman_active": true, "kinetic_energy": "F 79%"}, {"frequency_cm-1": 266, "symmetry": "A′ (⊥ b)", "relative_intensity": 18, "raman_active": true, "kinetic_energy": "F 81%, Fe 18%"}, {"frequency_cm-1": 268, "symmetry": "A″ (∥ b)", "relative_intensity": 15, "raman_active": true, "kinetic_energy": "F 86%"}, {"frequency_cm-1": 284, "symmetry": "A″ (∥ b)", "relative_intensity": 0, "raman_active": true, "kinetic_energy": "F 83%"}, {"frequency_cm-1": 289, "symmetry": "A′ (⊥ b)", "relative_intensity": 24, "raman_active": true, "kinetic_energy": "F 84%", "motion": "stretches Cu–F"}, {"frequency_cm-1": 292, "symmetry": "A″ (∥ b)", "relative_intensity": 2, "raman_active": true, "kinetic_energy": "F 87%"}, {"frequency_cm-1": 298, "symmetry": "A″ (∥ b)", "relative_intensity": 0, "raman_active": true, "kinetic_energy": "F 80%, Cu 19%"}, {"frequency_cm-1": 303, "symmetry": "A′ (⊥ b)", "relative_intensity": 15, "raman_active": true, "kinetic_energy": "F 87%"}, {"frequency_cm-1": 313, "symmetry": "A′ (⊥ b)", "relative_intensity": 27, "raman_active": true, "kinetic_energy": "F 89%", "motion": "stretches Cu–F"}, {"frequency_cm-1": 329, "symmetry": "A″ (∥ b)", "relative_intensity": 0, "raman_active": true, "kinetic_energy": "F 90%"}, {"frequency_cm-1": 332, "symmetry": "A′ (⊥ b)", "relative_intensity": 15, "raman_active": true, "kinetic_energy": "F 76%"}, {"frequency_cm-1": 352, "symmetry": "A″ (∥ b)", "relative_intensity": 0, "raman_active": true, "kinetic_energy": "F 90%"}, {"frequency_cm-1": 356, "symmetry": "A′ (⊥ b)", "relative_intensity": 3, "raman_active": true, "kinetic_energy": "F 72%, Fe 21%"}, {"frequency_cm-1": 391, "symmetry": "A′ (⊥ b)", "relative_intensity": 0, "raman_active": true, "kinetic_energy": "F 95%", "motion": "stretches Fe–F"}, {"frequency_cm-1": 394, "symmetry": "A″ (∥ b)", "relative_intensity": 2, "raman_active": true, "kinetic_energy": "F 95%", "motion": "stretches Cu–F"}, {"frequency_cm-1": 426, "symmetry": "A″ (∥ b)", "relative_intensity": 18, "raman_active": true, "kinetic_energy": "F 62%, Fe 35%", "motion": "stretches Fe–F"}, {"frequency_cm-1": 436, "symmetry": "A′ (⊥ b)", "relative_intensity": 12, "raman_active": true, "kinetic_energy": "F 82%, Fe 17%", "motion": "stretches Fe–F"}, {"frequency_cm-1": 453, "symmetry": "A″ (∥ b)", "relative_intensity": 17, "raman_active": true, "kinetic_energy": "F 87%", "motion": "stretches Fe–F"}, {"frequency_cm-1": 473, "symmetry": "A′ (⊥ b)", "relative_intensity": 48, "raman_active": true, "kinetic_energy": "F 81%, Fe 19%", "motion": "stretches Fe–F"}, {"frequency_cm-1": 481, "symmetry": "A″ (∥ b)", "relative_intensity": 16, "raman_active": true, "kinetic_energy": "F 73%, Fe 22%", "motion": "stretches Fe–F"}, {"frequency_cm-1": 498, "symmetry": "A′ (⊥ b)", "relative_intensity": 100, "raman_active": true, "kinetic_energy": "F 73%, Cu 18%", "motion": "stretches Cu–F"}, {"frequency_cm-1": 510, "symmetry": "A″ (∥ b)", "relative_intensity": 0, "raman_active": true, "kinetic_energy": "F 75%", "motion": "stretches Cu–F and Fe–F"}, {"frequency_cm-1": 517, "symmetry": "A″ (∥ b)", "relative_intensity": 2, "raman_active": true, "kinetic_energy": "F 78%, Fe 17%", "motion": "stretches Fe–F and Cu–F"}, {"frequency_cm-1": 525, "symmetry": "A′ (⊥ b)", "relative_intensity": 6, "raman_active": true, "kinetic_energy": "F 84%, Fe 15%", "motion": "stretches Fe–F"}, {"frequency_cm-1": 556, "symmetry": "A′ (⊥ b)", "relative_intensity": 6, "raman_active": true, "kinetic_energy": "F 80%", "motion": "stretches Fe–F"}, {"frequency_cm-1": 560, "symmetry": "A″ (∥ b)", "relative_intensity": 9, "raman_active": true, "kinetic_energy": "F 95%", "motion": "stretches Fe–F"}]}, "ground_state": {"method": "r²SCAN+U", "program": "dft", "energy_above_hull_meV_per_atom": 11, "magnetic_order": "antiferromagnetic"}, "notes_on_the_results": {"notes": ["The Born charges, as means over directions and each element's atoms, are 2.76 for Ba, 2.20 for Cu, 3.43 for Fe and −1.20 for F. A line's dipole needn't follow from the mean Born charges, since their principal values run from −2.10 to −0.66 for F.", "The remaining notes are on the crystal's structure and ground state.", "The crystal lies 11 meV per atom above another structure of this formula, one from the Materials Project in space group C2.", "The crystal has moments on Cu, which has no U, and in our tests on such compounds the gap in r²SCAN+U was typically a third of HSE06's."]}, "run_times": {"this_property": ["r²SCAN+U finite-difference Γ-point phonons with their ground state (40 atoms, 54 k-points, spin-polarised): 41 min on 16 vCPUs (AMD EPYC).", "r²SCAN+U single point with Berry-phase polarisation, 61 runs (40 atoms, 112 k-points, spin-polarised): 50 s to 3.5 min each on 16 vCPUs, summing to 2.3 h.", "HSE06 single point (40 atoms, 16 k-points, spin-polarised): 2.2 min on 16 vCPUs (AMD EPYC).", "HSE06 DFPT permittivity and Born charges with their ground state (40 atoms, 16 k-points, further k-points of its own for the field's response, spin-polarised): 11 min on 32 vCPUs (AMD EPYC).", "Together these used 54 vCPU-hours."]}}